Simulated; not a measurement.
{"formula": "V14MoIr", "space_group": "P4/mmm", "property": "relaxed structure and formation energy", "method": {"name": "r²SCAN", "program": "dft", "known_error": "On magnetic metals in our tests, it missed measured formation enthalpies by 0.08 eV per atom and volumes by 2% on average. Its competing phases and elements may have used any of our builds. Put on one zero, their energies agreed within 0.13 meV per atom in nine of ten, but about one magnetic run in fifty ended in another state."}, "notes": ["A learned potential took the relaxation's first steps, and DFT finished it. No distortion of lower symmetry was looked for, except any that an order of spins or orbitals brings, so the crystal may be unstable against one.", "The values with spin–orbit coupling rest on a further run, with no atom moved and the spins started along c. All the others leave it out.", "The hull is built from a list of measured and predicted phases of these elements, in the same method. Most of those were relaxed by a learned potential and then loosely by DFT, which in a few left the potential's cell as it was.", "In our tests the cohesive energies of 22 transition metals missed by 0.4 eV per atom on average, and a compound carries its elements' errors in proportion.", "The states at the Fermi level are averaged over about 0.1 eV.", "A label such as V1 counts that element's sites, in the structure's order.", "The formation energy is relative to bcc V, bcc Mo and fcc Ir.", "Our list of phases has no other structure of this formula, so none was compared.", "r²SCAN can give a metal moments that are too large, or that the real one lacks, and can choose the wrong order."], "values": {"formation_energy_eV_per_atom": -0.171, "energy_above_hull_meV_per_atom": 11, "cohesive_energy_eV_per_atom": 5.06, "band_gap_eV": 0.0, "states_at_fermi_level_per_eV_per_atom": 1.26, "unenhanced_sommerfeld_coefficient_mJ_per_K2_per_mol_of_atoms": 2.97, "density_g_per_cm3": 7.77, "volume_Å3_per_atom": 13.38, "magnetic_order": "ferromagnetic", "kind_of_order_is_decided_in_this_method": true, "net_moment_μB_per_formula_unit": 1.73, "formation_energy_with_spin_orbit_eV_per_atom": -0.173, "band_gap_with_spin_orbit_eV": 0.0, "dimensions_of_bonding": 3, "is_polar": false, "nearest_neighbours_Å": {"V–V": 2.58, "V–Ir": 2.6, "V–Mo": 2.6}, "neighbours": {"V1": "12 V (8 at 2.58 and 4 at 2.99 Å) and 2 Mo at 2.99 Å", "V2": "12 V (8 at 2.58 and 4 at 2.99 Å) and 2 Ir at 2.99 Å", "V3": "10 V (8 at 2.60 and 2 at 2.99 Å), 2 Mo at 2.99 Å and 2 Ir at 2.99 Å", "V4": "14 V (8 at 2.58 and 6 at 2.99 Å)", "V5": "12 V (6 at 2.58 to 2.60 and 6 at 2.97 to 3.02 Å), 1 Mo at 2.60 Å and 1 Ir at 2.60 Å", "Mo": "14 V (8 at 2.60 and 6 at 2.99 Å)", "Ir": "14 V (8 at 2.60 and 6 at 2.99 Å)"}, "lowest_mixture_of_other_formulas": [{"formula": "V7Ir", "space_group": "I4/mmm", "share_of_atoms": 0.5, "formation_energy_eV_per_atom": -0.31, "structure_is_from": "Alexandria"}, {"formula": "V14Mo", "space_group": "P-1", "share_of_atoms": 0.412, "formation_energy_eV_per_atom": -0.04, "structure_is_from": "our own calculations"}, {"formula": "V3Mo2", "space_group": "R-3m", "share_of_atoms": 0.087, "formation_energy_eV_per_atom": -0.121, "structure_is_by_analogy": true}], "energy_above_that_mixture_meV_per_atom": 11}, "structure": {"cell": {"a": 5.98, "c": 5.988}, "sites": [["V", "1a", 0, 0, 0], ["V", "1c", 0.5, 0.5, 0], ["V", "2e", 0, 0.5, 0.5], ["V", "2f", 0, 0.5, 0], ["V", "8r", 0.2499, 0.2499, 0.2477], ["Mo", "1b", 0, 0, 0.5], ["Ir", "1d", 0.5, 0.5, 0.5]], "relaxed_in": "r²SCAN", "before_relaxation": {"source": "a guess, made by putting other elements into another crystal's structure, and relaxing or resizing it with learned potentials", "space_group": "P4/mmm", "cell": {"a": 5.98, "c": 5.982}, "sites": [["V", "1a", 0, 0, 0], ["V", "1c", 0.5, 0.5, 0], ["V", "2e", 0, 0.5, 0.5], ["V", "2f", 0, 0.5, 0], ["V", "8r", 0.2499, 0.2499, 0.2473], ["Mo", "1b", 0, 0, 0.5], ["Ir", "1d", 0.5, 0.5, 0.5]]}}, "notes_on_the_results": {"notes": ["The relaxed crystal is itself among the listed phases, one built by analogy with a form of V₁₄MoRu.", "Its states at the Fermi level have no value with spin–orbit coupling, since the ground state and the further runs with it and without it don't all have the same net moment, which may or may not be the coupling's doing."]}, "run_times": {"relaxation_and_ground_state": ["The learned potential PET-OMat, first guess at the structure, which DFT may not use (16 atoms): 9 s on 4 vCPUs (Intel Xeon).", "r²SCAN single point, 13 runs (16 atoms): from 14 s (150 k-points, light settings) to 46 s (150 k-points, spin-polarised, light settings) on 4 vCPUs (AMD EPYC), summing to 6.2 min.", "r²SCAN single point, 8 runs: from 12 s (16 atoms, 150 k-points, spin-polarised, light settings) to 2.9 min (32 atoms, 72 k-points, spin-polarised, light settings) on 16 vCPUs (AMD EPYC), summing to 9.2 min.", "r²SCAN relaxation, 4 runs: from 28 s (16 atoms, 200 k-points, spin-polarised, 5 steps) to 66 s (16 atoms, 1,008 k-points, spin-polarised, 4 steps) on 16 vCPUs (AMD EPYC), summing to 3.1 min.", "r²SCAN single point (32 atoms, 504 k-points, spin-polarised): 9.4 min on 16 vCPUs (AMD EPYC).", "r²SCAN single point with band energies (16 atoms, 1,008 k-points, bands at 123 k-points, spin-polarised): 45 s on 16 vCPUs (AMD EPYC).", "r²SCAN single point with density of states (16 atoms, 5×5×5 k-mesh, 10×10×10 k-mesh for the density of states, spin-polarised): 25 s on 16 vCPUs (AMD EPYC).", "r²SCAN+SOC single point with density of states (16 atoms, 5×5×5 k-mesh, 10×10×10 k-mesh for the density of states): 74 s on 16 vCPUs (AMD EPYC).", "Together these used 6.8 vCPU-hours."]}}